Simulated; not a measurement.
{"material": "amorphous Ge₃₁Si₂₂Te₃₀Se₁₇", "nominal_atomic_percent": {"Ge": 31.0, "Se": 17.0, "Si": 22.0, "Te": 30.0}, "how_its_cells_were_made": "A learned potential (a NEP) cooled 6 melts of about 100 atoms (starting temperature 1200 K) at 0.7 K/ps, under 0.3 GPa, and another, PET-MAD, annealed them. VASP, in r²SCAN+rVV10 without spin, then relaxed each glass's atoms and volume at 0 K. The melts were cooled under a load, which was chosen to bring six trial glasses near their measured densities. So fast a quench leaves more disorder than a real glass has, and the composition may really crystallise or unmix.", "cell": "Number 4 of 6. One cell's values scatter about the glass's.", "atoms_in_the_cell": {"Ge": 31, "Se": 17, "Si": 22, "Te": 30}, "structure": {"method": "A learned potential's quench, last relaxed in r²SCAN+rVV10 by our DFT code.", "cubic_cell_side_angstrom": 14.274, "positions_angstrom": {"Ge": [[11.43, 2.48, 10.95], [12.82, 0.36, 11.25], [5.63, 7.29, 11.22], [1.41, 4.47, 3.01], [7.23, 7.24, 6.0], [13.51, 3.64, 13.68], [10.86, 11.66, 0.39], [4.78, 9.74, 10.88], [6.75, 9.67, 5.79], [2.9, 6.32, 2.25], [0.15, 5.84, 12.83], [5.51, 13.06, 10.81], [1.93, 3.08, 6.44], [3.5, 6.9, 14.21], [9.83, 9.34, 9.07], [0.64, 9.34, 1.14], [5.37, 11.3, 7.01], [8.13, 1.17, 3.54], [0.36, 8.42, 11.85], [6.67, 4.34, 7.63], [12.27, 8.92, 2.08], [11.09, 3.52, 13.18], [6.96, 13.29, 3.55], [14.18, 1.54, 6.09], [2.99, 10.84, 7.46], [8.25, 4.14, 9.42], [2.3, 13.11, 12.5], [7.18, 0.62, 7.19], [1.34, 12.67, 6.8], [12.77, 10.62, 5.43], [13.65, 3.48, 1.88]], "Se": [[11.54, 4.45, 2.53], [10.06, 8.17, 3.16], [10.89, 5.92, 12.92], [1.11, 12.55, 0.4], [11.79, 13.77, 13.68], [2.89, 2.65, 2.48], [11.21, 14.06, 6.3], [13.37, 11.31, 7.84], [1.35, 5.16, 5.32], [13.63, 8.27, 5.45], [2.33, 8.94, 13.58], [2.42, 8.61, 2.89], [7.05, 4.18, 11.52], [12.78, 4.32, 10.07], [4.56, 1.85, 13.22], [3.09, 8.74, 6.27], [0.34, 1.56, 12.89]], "Si": [[9.61, 10.32, 3.62], [5.7, 2.34, 11.28], [5.95, 13.31, 5.8], [8.62, 1.93, 5.74], [8.56, 0.37, 9.24], [5.5, 2.29, 7.55], [7.77, 11.24, 2.58], [10.67, 2.01, 6.87], [4.19, 2.16, 9.45], [2.68, 10.06, 9.72], [12.32, 13.35, 8.15], [4.15, 2.39, 5.65], [7.12, 0.5, 11.1], [13.95, 14.26, 0.27], [1.36, 9.11, 4.89], [11.42, 6.05, 10.67], [4.81, 3.35, 3.55], [6.21, 1.15, 0.44], [9.36, 6.21, 9.61], [6.7, 2.6, 2.26], [10.14, 3.26, 1.14], [9.82, 2.32, 9.13]], "Te": [[5.46, 6.59, 7.88], [13.92, 0.94, 2.57], [5.95, 7.56, 13.96], [8.36, 7.99, 11.14], [8.3, 0.61, 13.31], [10.49, 12.99, 9.95], [5.81, 9.84, 3.3], [1.96, 7.65, 9.77], [9.02, 11.04, 5.97], [10.13, 0.87, 1.97], [3.42, 13.97, 9.53], [8.01, 4.35, 5.37], [2.35, 3.79, 9.02], [5.01, 13.64, 1.76], [4.67, 11.6, 12.83], [2.64, 4.85, 12.94], [12.0, 9.59, 13.7], [3.64, 14.2, 5.24], [14.13, 0.77, 8.77], [11.49, 11.9, 2.93], [8.26, 11.19, 0.13], [5.1, 5.87, 3.58], [13.89, 6.81, 1.11], [12.47, 3.6, 6.17], [9.71, 7.24, 7.3], [7.99, 4.56, 1.32], [12.3, 8.28, 9.89], [6.64, 11.16, 9.35], [0.89, 11.31, 11.01], [0.91, 11.55, 4.34]]}}, "density": {"method": "The volume that VASP's r²SCAN+rVV10 gave after the learned potential's quench.", "known_error": "It was about 4% under the measured density in 32 chalcogenide glasses and films.", "g_per_cm3": 4.59}, "thermal_conductivity": {"method": "Calculated by the harmonic theory of Allen and Feldman, in r²SCAN+rVV10 without spin, by our plane-wave PAW DFT code. That relaxed the cell's atoms again at its volume, to 0.003 eV/Å, and found its force constants by perturbation theory, at 300 eV and Γ. They were interpolated to 4×4×4 wavevectors, with the long-ranged forces of the Born charges. A mode's diffusivity sums its couplings to the others by the heat flux, and we gave that sum's delta function a Gaussian's standard deviation of 0.44 meV, which is four spacings of the lower half of the modes. The modes have Bose–Einstein statistics, and the structure is frozen at every temperature. Anharmonicity, the long free paths of sound waves, any electrons' heat and a film's interfaces are left out.", "known_error": "It usually reads low, and it failed its check on changes. For about 35 chalcogenide glasses and films at room temperature, it gave a median of about 0.75 of the measured value, and 0.6 to 1.15 for eight in ten. Most bulk selenides read about 0.7, as did Ge₂Sb₂Te₅, the best-measured film, while one laboratory's films and two Te-rich glasses mostly read high. It followed the changes among bulk Ge–Ga–Se glasses, but among like tellurides it did worse than assuming none. Other temperatures are unchecked, and many such glasses soften or crystallise below 600 K.", "at_300_k_w_per_m_k": 0.159, "along_x_y_and_z_at_300_k_w_per_m_k": [0.161, 0.142, 0.174], "by_temperature_w_per_m_k": {"100 K": 0.142, "150 K": 0.151, "200 K": 0.156, "250 K": 0.158, "300 K": 0.159, "400 K": 0.161, "500 K": 0.161, "600 K": 0.162}}, "dielectric_response": {"method": "Perturbation theory in r²SCAN+rVV10 by our DFT code, on one shifted k-point, with the ions' part from the harmonic modes at Γ. One soft mode can dominate that part in a cell.", "known_error": "These weren't checked against measurements, and defect levels in a quenched cell's gap can inflate them. In 99 chalcogenide cells the electronic constant was a median 6% above that of a method in VASP, and the static one 9%. In this cell, the program warned that the k-points may be too few for this response.", "electronic_dielectric_constant": 11.1, "static_dielectric_constant": 16.3, "mean_born_charges_e": {"Ge": 1.49, "Se": -1.89, "Si": 1.2, "Te": -1.35}}, "run_times": ["r²SCAN+rVV10 relaxation, perturbation theory with a field and Allen–Feldman sums in our DFT code (100 atoms): 830 s on 16 vCPUs (AMD EPYC)."]}